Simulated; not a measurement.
{"formula": "Cr2ZrTaO8", "space_group": "Cmmm", "property": "orbital make-up of the electronic states", "method": {"name": "r²SCAN+U (U = 1 eV on Cr), with Löwdin's projections of the states", "program": "our DFT code", "known_error": "In our tests on eleven compounds of Cr to Ni, VASP's U, which acts on other orbitals than our DFT code's, gave the d states 1 to 9 points more of the valence edge, in one made the lowest empty state another band's, and moved the d states' centre up by up to 0.4 eV and the anion's p down by up to 0.6 in the five where those were compared, while another choice of orbitals often changes a share by 10 to 60% of itself."}, "notes": ["Our DFT code projects the states on free atoms' orbitals, made orthogonal by Löwdin's method, and our own script averages over energy, so counts and shares are approximate.", "A shell's centre is the mean energy of the middle 80% of its filled states, over all its element's atoms, and its marks are the means around their 10% and 90% points. Its count includes its share of the bonds, so a formally empty shell has one too.", "What a shell has below the lowest energy that is counted, as in the 2s bands of N, O and F, is left out, so its count can be short.", "Energies are from the Fermi level, and states are counted down to −12 eV. A shell may have gaps between its marks, so its centre is a mean and needn't be a level. Weight in a distant band can pull a mark far out, and the centre too.", "The U lowers the filled states of the shell that it acts on and raises the empty ones, so these figures depend on its size.", "Densities of states are of both spins, and are converged to about 5%, except beside narrow peaks and in dips. Those at the Fermi level are averaged over about 0.1 eV, so beside a steep edge they take in its tail.", "The rest of the states lies in shells that aren't named, such as most elements' outer s, or in no orbital, as between the atoms. Most metals' empty p shells aren't projected on, so their neighbours' counts and shares take in part of that weight.", "These states are calculated without spin–orbit coupling, which would split Ta 5d.", "The remaining notes are on the crystal's structure and ground state.", "r²SCAN+U can choose the wrong magnetic order, or give one to a crystal that really has none."], "caution": "The crystal's structure or ground state is in some doubt; see the notes after the results.", "structure": {"cell": {"a": 6.554, "b": 6.544, "c": 6.169}, "sites": [["Cr", "4k", 0, 0, 0.2503], ["Zr", "2b", 0.5, 0, 0], ["Ta", "2c", 0.5, 0, 0.5], ["O", "4g", 0.1835, 0, 0], ["O", "4h", 0.1935, 0, 0.5], ["O", "8n", 0, 0.2989, 0.2623]], "relaxed_in": "r²SCAN+U (U = 1 eV on Cr)", "starting_structure": "a calculated one from the Alexandria database"}, "values": {"filled_shells": {"Cr 3d": {"electrons_per_atom": 4.0, "centre_eV": -2.69, "lower_mark_eV": -5.4, "upper_mark_eV": -0.5}, "Zr 4d": {"electrons_per_atom": 1.7, "centre_eV": -4.32, "lower_mark_eV": -5.9, "upper_mark_eV": -1.9}, "Ta 5d": {"electrons_per_atom": 2.3, "centre_eV": -4.77, "lower_mark_eV": -6.1, "upper_mark_eV": -2.3}, "O 2p": {"electrons_per_atom": 4.9, "centre_eV": -3.42, "lower_mark_eV": -5.6, "upper_mark_eV": -1.4}}, "states_at_the_fermi_level_per_eV_per_atom": 0.26, "mean_states_per_eV_per_atom_in_ranges_from_the_fermi_level": {"−1.5 to 0 eV": 0.42, "−0.3 to 0 eV": 0.26, "0 to 0.3 eV": 0.21, "0 to 1.5 eV": 0.056}, "shares_at_the_fermi_level_percent": {"O 2p": 49, "Cr 3d": 45, "Zr 4d": 1, "Ta 5d": 1, "the rest": 3}, "states_at_the_fermi_level_per_eV_per_atom_of_its_element": {"Cr 3d": 0.69, "Zr 4d": 0.043, "Ta 5d": 0.036, "O 2p": 0.19}}, "ground_state": {"method": "r²SCAN+U", "program": "our DFT code", "energy_above_hull_meV_per_atom": 71, "magnetic_order": "ferromagnetic"}, "notes_on_the_results": {"notes": ["Within 1.5 eV of the Fermi level the density of states, per eV and atom and averaged over about 0.1 eV, is highest (0.77) at the lower end of that range. Unaveraged, it is under 0.002, as in a gap or a very light band, from about +0.63 to +1.68 eV.", "The remaining notes are on the crystal's structure and ground state.", "The electrons with a U may settle in several states, and this is the lowest that a search found in this cell.", "The ground state's Fermi level lies about 0.6 eV below a gap of about 1.0 eV, with 1 hole between them for every 12 atoms.", "The crystal comes out as a metal with its U, which suits insulators: a U favours moments, and an order of charges or orbitals that would open a gap can be missed."]}, "run_times": {"this_property": ["Our DFT code, r²SCAN+U single point with density of states (12 atoms, 384 k-points, 2,156-point k-mesh for the density of states, spin-polarised): 47 s on 16 vCPUs (AMD EPYC)."]}}